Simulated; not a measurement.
{"formula": "C9H20N2O4", "space_group": "P2_1", "property": "relaxed structure and formation energy", "method": {"name": "r²SCAN+rVV10", "program": "dft", "known_error": "On molecular and organic crystals with hydrogen in our tests, none with a Hubbard U, it put 14 formation energies 0.1 eV per atom below their measured enthalpies, and made volumes 5% too small, on average. Its competing phases and elements may have used any of our builds. Put on one zero, their energies agreed within 0.13 meV per atom in nine of ten, but about one magnetic run in fifty ended in another state."}, "notes": ["The hull is built from a list of measured and predicted phases of these elements, in the same method. Most of those were relaxed by a learned potential and then loosely by DFT, which in a few left the potential's cell as it was.", "The formation energy leaves out zero-point energy, which matters with so much hydrogen, and in our tests those of compounds rich in N–H bonds lay 0.06 to 0.19 eV per atom below their measured enthalpies.", "The cohesive energy is relative to free atoms, and not to free molecules.", "An organic compound can lie far above the hull and still keep, since its bonds change only over high barriers.", "The groups are judged by their atoms' distances, and leave out bonds to metals.", "A label such as C1 counts that element's sites, in the structure's order.", "The formation energy is relative to graphite, H₂ molecules, O₂ molecules and N₂ molecules.", "Our list of phases has no other structure of this formula, so none was compared.", "In a crystal of molecules, the gap in r²SCAN+rVV10 was typically 35 to 45% narrower than by G₀W₀ in our tests."], "values": {"formation_energy_eV_per_atom": -0.437, "energy_above_hull_meV_per_atom": 71, "cohesive_energy_eV_per_atom": 4.35, "band_gap_eV": 5.45, "gap_is_direct": false, "least_direct_gap_eV": 5.49, "density_g_per_cm3": 1.33, "volume_Å3_per_atom": 7.85, "magnetic_order": "none", "covalent_groups_of_non_metals_per_formula_unit": {"C4H9NO2": 1, "C5H11NO2": 1}, "dimensions_of_bonding": 0, "is_polar": true, "nearest_neighbours_Å": {"H–N": 1.04, "C–H": 1.09, "C–O": 1.25}, "neighbours": {"C1, C5 and C7": "3 H at 1.09 to 1.10 Å and 1 C at 1.52 to 1.53 Å", "C2 and C8": "1 H at 1.09 Å, 1 N at 1.49 Å and 2 C at 1.53 to 1.54 Å", "C3": "2 H at 1.09 Å (107° apart) and 2 C at 1.52 and 1.53 Å (C–C–C 114°)", "C4 and C6": "2 O at 1.25 to 1.26 Å (125 to 126° apart) and 1 C at 1.53 Å", "C9": "1 H at 1.10 Å and 3 C (1 at 1.52, 1 at 1.53 and 1 at 1.54 Å)", "H1, H2, H3, H4, H6, H9, H10, H11, H12, H13, H17, H18, H19 and H20": "1 C at 1.09 to 1.10 Å", "H5, H14 and H16": "1 N at 1.04 to 1.05 Å, facing 1 O at 1.69 to 1.75 Å (N–H···O 165 to 176°)", "H7, H8 and H15": "1 N at 1.04 to 1.05 Å, facing 1 O at 1.75 to 1.79 Å (N–H···O 166 to 169°)", "O1, O2, O3 and O4": "1 C at 1.25 to 1.26 Å", "N1 and N2": "3 H at 1.04 to 1.05 Å and 1 C at 1.49 Å"}, "lowest_mixture_of_other_formulas": [{"formula": "NH3·H2O", "space_group": "Pbca", "share_of_atoms": 0.4, "formation_energy_eV_per_atom": -0.675}, {"formula": "CH4", "space_group": "I-43m", "share_of_atoms": 0.214, "formation_energy_eV_per_atom": -0.258, "structure_is_from": "the Materials Project"}, {"formula": "C", "share_of_atoms": 0.214}, {"formula": "H2O", "space_group": "R-3", "share_of_atoms": 0.171, "formation_energy_eV_per_atom": -1.067, "structure_is_from": "the Materials Project"}], "energy_above_that_mixture_meV_per_atom": 71}, "structure": {"cell": {"a": 9.842, "b": 4.68, "c": 12.6, "beta": 108.83}, "sites": [["C", "2a", 0.0096, 0.0232, 0.1281], ["C", "2a", 0.0487, 0.5699, 0.6897], ["C", "2a", 0.0699, 0.6898, 0.8066], ["C", "2a", 0.1343, 0.7514, 0.6332], ["C", "2a", 0.3108, 0.5662, 0.102], ["C", "2a", 0.3621, 0.5, 0.3527], ["C", "2a", 0.428, 0.1808, 0.8522], ["C", "2a", 0.457, 0.6772, 0.3021], ["C", "2a", 0.4586, 0.5448, 0.1907], ["H", "2a", 0.0066, 0.6204, 0.9538], ["H", "2a", 0.0285, 0.3027, 0.8855], ["H", "2a", 0.0338, 0.9123, 0.7971], ["H", "2a", 0.0834, 0.3481, 0.6928], ["H", "2a", 0.1111, 0.0485, 0.4633], ["H", "2a", 0.1249, 1.0159, 0.1725], ["H", "2a", 0.1512, 0.2747, 0.3708], ["H", "2a", 0.1622, 0.9144, 0.3578], ["H", "2a", 0.1853, 0.6911, 0.8519], ["H", "2a", 0.2263, 0.48, 0.1314], ["H", "2a", 0.284, 0.7895, 0.0783], ["H", "2a", 0.3097, 0.4499, 0.0265], ["H", "2a", 0.3191, 0.1499, 0.7948], ["H", "2a", 0.3354, 0.3456, 0.6328], ["H", "2a", 0.3456, -0.0158, 0.6174], ["H", "2a", 0.4001, 0.2144, 0.5348], ["H", "2a", 0.4186, 0.8974, 0.2905], ["H", "2a", 0.4332, 0.0848, 0.9326], ["H", "2a", 0.446, 0.4108, 0.865], ["H", "2a", 0.4865, 0.3189, 0.208], ["O", "2a", 0.0742, 0.9708, 0.5824], ["O", "2a", 0.2337, 0.5783, 0.3335], ["O", "2a", 0.2622, 0.6775, 0.647], ["O", "2a", 0.4189, 0.282, 0.4068], ["N", "2a", 0.1055, 0.0784, 0.3796], ["N", "2a", 0.3956, 0.1804, 0.6155]], "relaxed_in": "r²SCAN+rVV10", "before_relaxation": {"source": "a measured one from the Crystallography Open Database", "space_group": "P2_1", "cell": {"a": 9.956, "b": 4.742, "c": 12.783, "beta": 106.84}, "sites": [["C", "2a", 0.0028, 0, 0.1278], ["C", "2a", 0.0509, 0.5608, 0.6888], ["C", "2a", 0.0713, 0.6726, 0.8049], ["C", "2a", 0.137, 0.7427, 0.6327], ["C", "2a", 0.319, 0.5585, 0.1075], ["C", "2a", 0.3594, 0.4976, 0.352], ["C", "2a", 0.4266, 0.1857, 0.8508], ["C", "2a", 0.4561, 0.6736, 0.3028], ["C", "2a", 0.4622, 0.5443, 0.1933], ["H", "2a", 0.0092, 0.5928, 0.9435], ["H", "2a", 0.0383, 0.309, 0.8841], ["H", "2a", 0.0388, 0.855, 0.8005], ["H", "2a", 0.0826, 0.372, 0.6924], ["H", "2a", 0.1008, 0.046, 0.4499], ["H", "2a", 0.1037, 0.9865, 0.1672], ["H", "2a", 0.1354, 0.246, 0.367], ["H", "2a", 0.1559, 0.938, 0.3574], ["H", "2a", 0.1657, 0.6765, 0.8408], ["H", "2a", 0.2459, 0.456, 0.1363], ["H", "2a", 0.29, 0.766, 0.0918], ["H", "2a", 0.3247, 0.463, 0.0369], ["H", "2a", 0.3295, 0.182, 0.7987], ["H", "2a", 0.3486, 0.318, 0.6361], ["H", "2a", 0.3541, 0.003, 0.617], ["H", "2a", 0.4162, 0.215, 0.5489], ["H", "2a", 0.4209, 0.865, 0.2906], ["H", "2a", 0.4277, 0.1, 0.9235], ["H", "2a", 0.4398, 0.381, 0.8639], ["H", "2a", 0.4872, 0.349, 0.206], ["O", "2a", 0.0785, 0.9571, 0.5821], ["O", "2a", 0.2331, 0.5749, 0.3318], ["O", "2a", 0.2634, 0.6716, 0.6468], ["O", "2a", 0.4132, 0.2829, 0.4056], ["N", "2a", 0.1001, 0.0732, 0.3763], ["N", "2a", 0.4007, 0.1753, 0.617]]}}, "measured": ["Measured at 150 K: a = 9.956 Å, b = 4.742 Å, c = 12.783 Å and β = 106.84° (Acta Crystallographica C, 1999; COD 2008946). The relaxed volume is 4.9% smaller. In the measured cell, the relaxed fractional coordinates put every atom but H within 0.11 Å of its measured place, and every H within 0.25 Å. A measured place of H is often rough, above all where it was found with X-rays, which hardly see H and put it too near the atom that it is bonded to."], "notes_on_the_results": {"notes": ["DFT reaches this structure both by itself and after a learned potential has taken the relaxation's first steps. No distortion of lower symmetry was looked for, except any that an order of spins or orbitals brings, so the crystal may be unstable against one.", "The strongest bonds, judged by their lengths, form separate C₅H₁₁O₂N and C₄H₉O₂N groups, and the shortest contact between those is H–O at 1.69 Å. That joins two of one kind of part, and not parts of different kinds. Between atoms other than H it is O–N at 2.72 Å.", "No moments survive from a start with parallel spins.", "The band gap is indirect, from the zone-boundary point k = (0, 0.5, 0) to the zone-boundary point k = (0.5, 0, 0). The least direct gap lies at the zone-boundary point k = (0.5, 0, 0). Here k is in the reciprocal axes of the conventional cell."]}, "run_times": {"relaxation_and_ground_state": ["The learned potential PET-MAD, first guess at the structure, which DFT may not use (70 atoms): 49 s on 4 vCPUs (AMD EPYC).", "r²SCAN+rVV10 single point, 2 runs (70 atoms, 18 k-points, spin-polarised): 17 to 20 s each on 16 vCPUs (Intel Xeon).", "r²SCAN+rVV10 relaxation, 4 runs (70 atoms): from 10 s (12 k-points, 6 steps) to 28 s (12 k-points, 9 steps) on 16 vCPUs, summing to 80 s.", "r²SCAN+rVV10 single point with band energies, 2 runs (70 atoms, 18 k-points): 10 s (bands at 25 k-points) and 73 s (bands at 74 k-points) on 16 vCPUs (AMD EPYC).", "Together these used 57 vCPU-minutes."]}}